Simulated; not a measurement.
{"fragment": "SiH3SiH2", "formula": "Si2H5", "face": "NbSi₂(10-12)", "about": "Part of a network of reactions for the thermal atomic layer deposition of NbSi2 on itself. The slab was cut from the crystal at rev-vdW-DF2's lattice (a = 4.810, c = 6.607 Å), and is 7.6 Å thick, with its lowest 52% of atoms held and Si outermost. In rev-vdW-DF2 it had the lowest surface energy, by only 1 to 3%, of 24 endings of 6 low-index faces that aren't polar, each in its smallest cell, at chemical potentials midway between those of the film's equilibria with its two neighbouring solids. In rev-vdW-DF2's tests of this slab with Cl, CO and an adatom, a finer k-mesh than the energies' moved an energy of adsorption by up to 0.006 eV (0.5%), a wider cell (where the site was the same) by 0.01 eV (1.0%), and more held layers by 0.03 eV (2.5%), where the percentages are of those energies' mean size.", "method": "Plane-wave PAW DFT. rev-vdW-DF2 made the structures and vibrations, from starts that learned potentials proposed, and r²SCAN+rVV10, optB88-vdW and RPBE are single points on those structures. optB88-vdW is close kin to rev-vdW-DF2, so their agreement shows little, and RPBE has no dispersion, so it binds large fragments too weakly. A star marks what is adsorbed. Each fragment is alone in its cell on a clean face, where a film that grows is crowded and rough. Energies are electronic, with no zero-point energy unless they say so. The slab is Nb27Si60, with its lowest 45 atoms held, in a cell of 1.53 nm² by 25 Å, with a dipole correction. Its k-mesh is 2×2 shifted for structures and 3×3 shifted for energies, which are extrapolated from a Gaussian smearing of 0.2 eV. Each energy had a search for lower electronic states. rev-vdW-DF2's also tested for a magnet, and the other methods have spin only where it found one. Free molecules and solids were relaxed in rev-vdW-DF2 too, in cells and meshes of their own, and each method has one cutoff for them and the slab. Atoms count as bonded within 1.22 times the sum of their covalent radii plus 0.1 Å, and hollows of different stacking aren't told apart. Wavenumbers are with the slab held still, so by the reduced mass the stretch of a bond to one of its atoms is too low, by up to about half where that atom is much the lighter.", "search": "The learned potential PET-MAD relaxed 40 starts, which were made by docking it at random sites. It then tried 16 changes to the lowest. Another learned potential relaxed 96 more starts. DFT relaxed 6 of the proposed structures. Its state came from none of those searches' starts, but from a second search or a saddle's descent.", "known_errors": ["Against 9 binding energies of H, O and small molecules on Ru, Rh and Ir, derived from measurements, the mean absolute error was 0.33 eV (29% of the mean size) in rev-vdW-DF2, 0.49 (43%) in r²SCAN+rVV10, 0.33 (29%) in optB88-vdW and 0.29 (25%) in RPBE. In rev-vdW-DF2, all of them were too strong. RPBE's error is mostly that of NH₃ and two alkanes, which it binds too weakly or not at all. In rev-vdW-DF2, 7 differences between them of over 0.2 eV (0.61 on average) were 25% off, and 100% had the right sign. So rev-vdW-DF2 missed our pass mark (0.2 eV and 25%, with differences under 50% off and 85% right in sign). Trends between faces are barely tested. No measured case had a halogen, a precursor or a large ligand, or was on Mo or a compound.", "A random 75 early fragments were searched again, about three times as hard and from another seed. In rev-vdW-DF2 that found a state over 0.1 eV lower (3% of a mean formation energy) in 6 of them, by at most 0.8 eV. The larger ones among them had had about 50 to 65 starts on PET-MAD, where later ones have 112."], "first_starts_that_became_something_else_on_PET-MAD": {"SiH3SiH* + H*": 2}, "formation_energy_eV": {"reaction": "2 SiH4(g) → SiH3SiH2* + 1.5 H2(g)", "rev-vdW-DF2": -1.43, "r²SCAN+rVV10": -1.53, "optB88-vdW": -1.04, "RPBE": -0.49, "range": "1.04 eV, 93% of their mean size (0.49 eV without RPBE)", "signs": "agree"}, "in_rev-vdW-DF2": {"bonded": "Si to 1 Nb and 2 Si; H to 1 Nb (×3); Si to 2 Nb and 2 Si", "bonds_to_the_slab_Å": {"Si1–Si(s)": [2.31, 2.44], "Si1–Nb(s)": [2.61], "H3–Nb(s)": [1.92], "Si4–Nb(s)": [2.62, 2.66], "Si4–Si(s)": [2.76, 2.79], "H5–Nb(s)": [1.91], "H6–Nb(s)": [1.9]}, "own_bonds_Å": {"Si1–H2": 1.49, "Si1–H3": 1.72, "Si1–Si4": 2.56, "Si4–H5": 1.74, "Si4–H6": 1.72, "Si4–H7": 1.5}, "bader_charge_e": -0.72, "bader_charges_e": {"Si1": 0.82, "H2": -0.6, "H3": -0.52, "Si4": 1.22, "H5": -0.52, "H6": -0.52, "H7": -0.6}, "work_function_eV": {"clean": 4.98, "with_it": 4.69}, "d_band_centre_of_the_bonded_atoms_when_clean_eV": 0.62, "largest_move_of_a_slab_atom_Å": 0.2, "wavenumbers_cm-1": "147 185 227 259 281 333 435 448 481 503 564 614 635 959 988 1069 1420 1432 1448 2083 2151", "poses_and_their_eV_above_it_on_the_structures_mesh": [["Si to 1 Nb and 2 Si; H to 1 Nb (×3); Si to 2 Nb and 2 Si", 0.0], ["Si to 1 Nb and 1 Si; Si to 2 Nb and 1 Si; H to 1 Nb", 0.1], ["Si to 1 Nb and 2 Si; H to 1 Nb (×2); Si to 1 Nb and 1 Si", 0.27], ["Si to 2 Nb and 2 Si; H to 1 Nb (×2)", 0.38], ["Si to 1 Nb and 1 Si; H to 1 Nb (×2); Si to 1 Nb", 0.68]], "structure_Å": "Si1 0.00 0.00 1.19; H2 -0.40 -0.02 2.62; H3 -1.28 -1.03 0.68; Si4 2.32 1.05 1.03; H5 2.41 2.77 0.82; H6 3.84 0.25 1.19; H7 2.37 1.28 2.52; Nb(s) -0.74 -0.89 -1.15; Si(s) 0.03 1.72 -0.35; Si(s) 1.60 -1.44 0.03; Nb(s) 2.52 2.66 -1.07; Nb(s) 3.89 -0.18 -0.66"}, "doubts": ["Some of these results are doubtful; see the notes after them."], "notes_on_the_results": {"doubts": ["In DFT 1 of its 6 starts didn't stay whole, and the lowest of those became SiH2SiH2* + H*, so this minimum may be a high and short-lived one, whose energy is no guide to how strongly the face binds it."]}, "run_times": ["a search for a fragment's poses with the learned potential PET-MAD (94 atoms): 173 s on 16 vCPUs (AMD EPYC).", "relaxations with a learned potential, and not DFT (94 atoms): 8 s on one shared H100.", "rev-vdW-DF2 relaxation of a slab, 7 runs (87 to 94 atoms): 33 to 180 s each on 16 vCPUs (AMD EPYC).", "rev-vdW-DF2 single point on a slab, with a search for lower electronic states, 3 runs (87 to 94 atoms): 16 to 183 s each on 16 vCPUs (AMD EPYC).", "r²SCAN+rVV10 single point on a slab, with a search for lower electronic states, 2 runs (87 to 94 atoms): 89 to 100 s each on 16 vCPUs (AMD EPYC).", "optB88-vdW single point on a slab, with a search for lower electronic states, 2 runs (87 to 94 atoms): 43 to 48 s each on 16 vCPUs (AMD EPYC).", "RPBE single point on a slab, with a search for lower electronic states, 2 runs (87 to 94 atoms): 24 to 30 s each on 16 vCPUs (AMD EPYC).", "rev-vdW-DF2 force constants of an adsorbate by finite differences in the DFT code, 2 runs (94 atoms): 183 to 286 s each on 16 vCPUs (AMD EPYC)."]}